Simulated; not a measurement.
{"formula": "C7H8FNO2S", "space_group": "P2_1/c", "property": "electric field gradients and quadrupole couplings", "method": {"name": "r²SCAN+rVV10", "program": "dft", "known_error": "In our tests on 74 crystals, 83 quadrupole couplings of various elements lay typically 10% from the measured ones, and within 25% four times in five, though small ones can be far off."}, "notes": ["The gradients are for atoms at rest. Vzz is the tensor's principal value of largest size. A coupling is the size of eQVzz/h, for the isotope's tabulated quadrupole moment Q (Stone, IAEA, INDC(NDS)-0833, 2021). A site's number counts its element's sites in the structure's order.", "Our tests had no ²H, and no ¹⁴N in a molecule. Where water or a CH₃, NH₃ or NH₄ group turns, a measured coupling is an average, and can be far smaller.", "The remaining notes are on the crystal's structure and ground state.", "In a crystal of molecules, the gap in r²SCAN+rVV10 was typically 35 to 45% narrower than by G₀W₀ in our tests."], "caution": "Some of these results are doubtful; see the notes after them.", "values": {"sites": {"C1": {"Vzz_1e21_V_per_m2": 2.36, "asymmetry": 0.12}, "C2": {"Vzz_1e21_V_per_m2": -2.71, "asymmetry": 0.23}, "C3": {"Vzz_1e21_V_per_m2": 2.73, "asymmetry": 0.03}, "C4": {"Vzz_1e21_V_per_m2": 2.8, "asymmetry": 0.08}, "C5": {"Vzz_1e21_V_per_m2": 2.25, "asymmetry": 0.17}, "C6": {"Vzz_1e21_V_per_m2": 2.33, "asymmetry": 0.19}, "C7": {"Vzz_1e21_V_per_m2": -4.34, "asymmetry": 0.89}, "H1": {"Vzz_1e21_V_per_m2": 2.66, "asymmetry": 0.05, "isotope": "2H", "quadrupole_coupling_size_MHz": 0.184, "highest_NQR_line_MHz": 0.14}, "H2": {"Vzz_1e21_V_per_m2": 2.71, "asymmetry": 0.04, "isotope": "2H", "quadrupole_coupling_size_MHz": 0.187, "highest_NQR_line_MHz": 0.142}, "H3": {"Vzz_1e21_V_per_m2": 2.76, "asymmetry": 0.04, "isotope": "2H", "quadrupole_coupling_size_MHz": 0.191, "highest_NQR_line_MHz": 0.145}, "H4": {"Vzz_1e21_V_per_m2": 3.12, "asymmetry": 0.19, "isotope": "2H", "quadrupole_coupling_size_MHz": 0.216, "highest_NQR_line_MHz": 0.172}, "H5": {"Vzz_1e21_V_per_m2": 2.84, "asymmetry": 0.07, "isotope": "2H", "quadrupole_coupling_size_MHz": 0.196, "highest_NQR_line_MHz": 0.151}, "H6": {"Vzz_1e21_V_per_m2": 2.86, "asymmetry": 0.06, "isotope": "2H", "quadrupole_coupling_size_MHz": 0.198, "highest_NQR_line_MHz": 0.152}, "H7": {"Vzz_1e21_V_per_m2": 2.85, "asymmetry": 0.06, "isotope": "2H", "quadrupole_coupling_size_MHz": 0.197, "highest_NQR_line_MHz": 0.151}, "H8": {"Vzz_1e21_V_per_m2": 2.87, "asymmetry": 0.07, "isotope": "2H", "quadrupole_coupling_size_MHz": 0.199, "highest_NQR_line_MHz": 0.153}, "O1": {"Vzz_1e21_V_per_m2": 11.7, "asymmetry": 0.18, "isotope": "17O", "quadrupole_coupling_size_MHz": 7.26, "highest_NQR_line_MHz": 2.16}, "O2": {"Vzz_1e21_V_per_m2": 12.3, "asymmetry": 0.15, "isotope": "17O", "quadrupole_coupling_size_MHz": 7.6, "highest_NQR_line_MHz": 2.27}, "N": {"Vzz_1e21_V_per_m2": -10.0, "asymmetry": 0.33, "Vzz_axis": "at 69° to the line to its nearest atom, an H", "isotope": "14N", "quadrupole_coupling_size_MHz": 4.96, "highest_NQR_line_MHz": 4.13}, "S": {"Vzz_1e21_V_per_m2": 4.19, "asymmetry": 0.6, "isotope": "33S", "quadrupole_coupling_size_MHz": 7.03, "highest_NQR_line_MHz": 3.72}, "F": {"Vzz_1e21_V_per_m2": 27.5, "asymmetry": 0.15}}}, "structure": {"cell": {"a": 16.285, "b": 4.982, "c": 9.811, "beta": 99.96}, "sites": [["C", "4e", 0.0797, -0.0001, 0.4065], ["C", "4e", 0.2791, 0.5435, 0.8719], ["C", "4e", 0.2999, 0.6901, -0.006], ["C", "4e", 0.3283, 0.1727, 0.3456], ["C", "4e", 0.3699, 0.6203, 0.09], ["C", "4e", 0.3973, 0.2474, 0.4415], ["C", "4e", 0.4161, 0.0999, 0.5623], ["H", "4e", 0.0254, 0.1305, 0.4011], ["H", "4e", 0.0621, 0.7113, 0.9058], ["H", "4e", 0.1254, 0.0482, 0.4981], ["H", "4e", 0.1936, 0.686, 0.2683], ["H", "4e", 0.2614, 0.6419, 0.5145], ["H", "4e", 0.3118, 0.2815, 0.2492], ["H", "4e", 0.3877, 0.7325, 0.1851], ["H", "4e", 0.4361, 0.0851, 0.9226], ["O", "4e", 0.0676, 0.5314, 0.6381], ["O", "4e", 0.1479, 0.1547, 0.7613], ["N", "4e", 0.2088, 0.6147, 0.7705], ["S", "4e", 0.1229, 0.0668, 0.258], ["F", "4e", 0.4822, 0.176, 0.6576]], "relaxed_in": "r²SCAN+rVV10", "starting_structure": "a measured one from the Crystallography Open Database"}, "ground_state": {"method": "r²SCAN+rVV10", "program": "dft", "energy_above_hull_meV_per_atom": 271, "magnetic_order": "none"}, "notes_on_the_results": {"notes": ["By Löwdin's projections, N's p orbital along the axis of Vzz holds 1.75 electrons, and the two across it 1.24 each on average. These counts move charge from anions to cations, so they compare only between sites with like neighbours, and to about 0.03 electron. In our tests such counts followed large changes of a gradient, but not always those of about 10%.", "Where the asymmetry is near 1, Vzz's sign and axis say little.", "The remaining notes are on the crystal's structure and ground state.", "Its volume ends 10% smaller than in the measured structure from which it began. The calculation leaves out thermal and zero-point expansion."]}, "run_times": {"this_property": ["r²SCAN+rVV10 single point with electric field gradients (80 atoms, 48 k-points): 18 s on 16 vCPUs (AMD EPYC).", "r²SCAN+rVV10 single point (80 atoms, 48 k-points): 61 s on 16 vCPUs (Intel Xeon).", "Together these used 21 vCPU-minutes."]}}